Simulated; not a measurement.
{"series": "Core levels of the products of the adsorption of SnCl4 on the metals, nitrides and oxides that meet in selective deposition", "what_changes": "the surface", "about": "These values are gathered from the members' own records, and the series may have further members that aren't given here. A pair of members is compared in the methods that have both. The methods disagree on it if two put it in opposite orders, each by more than any stated margin, and it's otherwise too close to tell if one is within that margin. Signs are counted likewise. A percentage is null where the mean size is within the margin. Agreement between methods doesn't show that they're right.", "quantities": [{"quantity": "Sn 3d5/2 binding energy from the Fermi level, in eV", "methods_and_checks": ["Plane-wave PAW DFT in VASP 6.6.1, as the difference of total energies with and without a core hole, corrected on a surface for the hole's periodic images. Each functional takes the same structure, which r²SCAN+rVV10 in our DFT code relaxed, mostly from a learned potential's proposal. Each element's binding energies are tied to one measured line, so the functionals' agreement on their size shows little, and it's their changes between members that test them. The runs have a frozen core, and on our test molecules r²SCAN's 2p shifts of Al, Si, P and S were on average 6 to 7% larger than all-electron PySCF's, by up to 0.6 eV, and some metals' were off by as large a share or more. A small shift whose initial- and final-state parts nearly cancel can be off by a larger one. A member with unlike atoms of an element gives the sort that its note names. Unless the quantity names an element, that atom can be of another element from one member to the next, as the one that binds comes first. Outside metals each face has its own zero, its vacuum level, so a change of binding energy between faces includes that of their potentials, and spectra wouldn't show it as it stands. Members can differ in their site and coverage, and their own records have the known errors."], "members": [{"member": "bare Cu(111)", "note": "3d5/2 of Sn in ClSn, bonded to Cl, and to 3 Cu of the surface; its sort is unchecked against measurements", "r²SCAN": 485.66, "RPBE": 485.61, "PBEsol": 485.59}, {"member": "bare Co(0001)", "note": "3d5/2 of Sn, bonded to 3 Co of the surface; its sort is unchecked against measurements", "r²SCAN": 484.7, "RPBE": 484.75, "PBEsol": 484.75}, {"member": "bare Ru(0001)", "note": "3d5/2 of Sn, bonded to 3 Ru of the surface; its sort is unchecked against measurements", "r²SCAN": 484.5, "RPBE": 484.52, "PBEsol": 484.53}, {"member": "Ru(0001), with a quarter layer of O in hcp hollows (2×2)", "note": "3d5/2 of Sn, bonded to O of the surface; its sort is unchecked against measurements", "r²SCAN": 486.64, "RPBE": 486.49, "PBEsol": 486.42}, {"member": "bare Mo(110)", "note": "3d5/2 of Sn, bonded to 4 Mo of the surface; its sort is unchecked against measurements", "r²SCAN": 484.1, "RPBE": 484.16, "PBEsol": 484.19}, {"member": "bare W(110)", "note": "3d5/2 of Sn, bonded to 4 W of the surface; its sort is unchecked against measurements", "r²SCAN": 484.04, "RPBE": 484.1, "PBEsol": 484.13}], "agreement": {"margin": 0.1, "all methods": {"on_each_member's_sign": {"agree": 6, "disagree": 0}, "on_each_pair's_order": {"agree": 14, "disagree": 0, "too_close_to_tell": 1}}, "RPBE against r²SCAN": {"on_each_member's_sign": {"agree": 6, "disagree": 0}, "on_each_pair's_order": {"agree": 14, "disagree": 0, "too_close_to_tell": 1}, "mean_difference": -0.00167, "mean_absolute_difference_as_percent_of_the_mean_size": 0.0, "mean_absolute_difference_in_changes_between_members_as_percent_of_their_mean_size": 7.9}, "PBEsol against r²SCAN": {"on_each_member's_sign": {"agree": 6, "disagree": 0}, "on_each_pair's_order": {"agree": 14, "disagree": 0, "too_close_to_tell": 1}, "mean_difference": -0.005, "mean_absolute_difference_as_percent_of_the_mean_size": 0.0, "mean_absolute_difference_in_changes_between_members_as_percent_of_their_mean_size": 11.5}}}, {"quantity": "shift from free SnCl4's Sn bonded to 4 Cl, in eV", "methods_and_checks": ["Plane-wave PAW DFT in VASP 6.6.1, as the difference of total energies with and without a core hole, corrected on a surface for the hole's periodic images. Each functional takes the same structure, which r²SCAN+rVV10 in our DFT code relaxed, mostly from a learned potential's proposal. Each element's binding energies are tied to one measured line, so the functionals' agreement on their size shows little, and it's their changes between members that test them. The runs have a frozen core, and on our test molecules r²SCAN's 2p shifts of Al, Si, P and S were on average 6 to 7% larger than all-electron PySCF's, by up to 0.6 eV, and some metals' were off by as large a share or more. A small shift whose initial- and final-state parts nearly cancel can be off by a larger one. A member with unlike atoms of an element gives the sort that its note names. Unless the quantity names an element, that atom can be of another element from one member to the next, as the one that binds comes first. Outside metals each face has its own zero, its vacuum level, so a change of binding energy between faces includes that of their potentials, and spectra wouldn't show it as it stands. Members can differ in their site and coverage, and their own records have the known errors."], "members": [{"member": "bare Cu(111)", "note": "3d5/2 of Sn in ClSn, bonded to Cl, and to 3 Cu of the surface; counted from free SnCl4's Sn bonded to 4 Cl; its sort is unchecked against measurements", "r²SCAN": -4.48, "RPBE": -4.46, "PBEsol": -4.2}, {"member": "bare Co(0001)", "note": "3d5/2 of Sn, bonded to 3 Co of the surface; counted from free SnCl4's Sn bonded to 4 Cl; its sort is unchecked against measurements", "r²SCAN": -5.28, "RPBE": -5.14, "PBEsol": -4.86}, {"member": "bare Ru(0001)", "note": "3d5/2 of Sn, bonded to 3 Ru of the surface; counted from free SnCl4's Sn bonded to 4 Cl; its sort is unchecked against measurements", "r²SCAN": -5.45, "RPBE": -5.28, "PBEsol": -5.01}, {"member": "Ru(0001), with a quarter layer of O in hcp hollows (2×2)", "note": "3d5/2 of Sn, bonded to O of the surface; counted from free SnCl4's Sn bonded to 4 Cl; its sort is unchecked against measurements", "r²SCAN": -3.14, "RPBE": -3.16, "PBEsol": -3.0}, {"member": "bare Mo(110)", "note": "3d5/2 of Sn, bonded to 4 Mo of the surface; counted from free SnCl4's Sn bonded to 4 Cl; its sort is unchecked against measurements", "r²SCAN": -6.26, "RPBE": -6.06, "PBEsol": -5.79}, {"member": "bare W(110)", "note": "3d5/2 of Sn, bonded to 4 W of the surface; counted from free SnCl4's Sn bonded to 4 Cl; its sort is unchecked against measurements", "r²SCAN": -6.04, "RPBE": -5.89, "PBEsol": -5.67}, {"member": "Si(100)-(2×1), with one H on each dimer atom", "note": "3d5/2 of Sn in Cl3Sn, bonded to 3 Cl, and to Si of the surface; counted from free SnCl4's Sn bonded to 4 Cl; its sort is unchecked against measurements", "r²SCAN": -3.39, "HSE06": -3.38, "PBEsol": -3.39}], "agreement": {"margin": 0.1, "all methods": {"on_each_member's_sign": {"agree": 7, "disagree": 0}, "on_each_pair's_order": {"agree": 21, "disagree": 0}}, "PBEsol against r²SCAN": {"on_each_member's_sign": {"agree": 7, "disagree": 0}, "on_each_pair's_order": {"agree": 21, "disagree": 0}, "mean_difference": 0.303, "mean_absolute_difference_as_percent_of_the_mean_size": 6.2, "mean_absolute_difference_in_changes_between_members_as_percent_of_their_mean_size": 13.8}, "RPBE against r²SCAN": {"on_each_member's_sign": {"agree": 6, "disagree": 0}, "on_each_pair's_order": {"agree": 15, "disagree": 0}, "mean_difference": 0.11, "mean_absolute_difference_as_percent_of_the_mean_size": 2.3, "mean_absolute_difference_in_changes_between_members_as_percent_of_their_mean_size": 7.6}}}, {"quantity": "Cl 2p3/2 binding energy from the Fermi level, in eV", "methods_and_checks": ["Plane-wave PAW DFT in VASP 6.6.1, as the difference of total energies with and without a core hole, corrected on a surface for the hole's periodic images. Each functional takes the same structure, which r²SCAN+rVV10 in our DFT code relaxed, mostly from a learned potential's proposal. Each element's binding energies are tied to one measured line, so the functionals' agreement on their size shows little, and it's their changes between members that test them. The runs have a frozen core, and on our test molecules r²SCAN's 2p shifts of Al, Si, P and S were on average 6 to 7% larger than all-electron PySCF's, by up to 0.6 eV, and some metals' were off by as large a share or more. A small shift whose initial- and final-state parts nearly cancel can be off by a larger one. A member with unlike atoms of an element gives the sort that its note names. Unless the quantity names an element, that atom can be of another element from one member to the next, as the one that binds comes first. Outside metals each face has its own zero, its vacuum level, so a change of binding energy between faces includes that of their potentials, and spectra wouldn't show it as it stands. Members can differ in their site and coverage, and their own records have the known errors."], "members": [{"member": "bare Cu(111)", "note": "2p3/2 of Cl, bonded to 3 Cu of the surface; its sort is unchecked against measurements", "r²SCAN": 198.3, "RPBE": 198.36, "PBEsol": 198.38}, {"member": "bare Co(0001)", "note": "2p3/2 of Cl, bonded to 3 Co of the surface; its sort is unchecked against measurements", "r²SCAN": 198.66, "RPBE": 198.68, "PBEsol": 198.7}, {"member": "bare Ru(0001)", "note": "2p3/2 of Cl, bonded to 3 Ru of the surface; its sort is unchecked against measurements", "r²SCAN": 198.8, "RPBE": 198.87, "PBEsol": 198.94}, {"member": "Ru(0001), with a quarter layer of O in hcp hollows (2×2)", "note": "2p3/2 of Cl, bonded to 3 Ru of the surface; its sort is unchecked against measurements", "r²SCAN": 198.45, "RPBE": 198.54, "PBEsol": 198.61}, {"member": "bare Mo(110)", "note": "2p3/2 of Cl, bonded to 3 Mo of the surface; its sort is unchecked against measurements", "r²SCAN": 199.33, "RPBE": 199.39, "PBEsol": 199.43}, {"member": "bare W(110)", "note": "2p3/2 of Cl, bonded to 3 W of the surface; its sort is unchecked against measurements", "r²SCAN": 199.57, "RPBE": 199.61, "PBEsol": 199.64}], "agreement": {"margin": 0.1, "all methods": {"on_each_member's_sign": {"agree": 6, "disagree": 0}, "on_each_pair's_order": {"agree": 14, "disagree": 0, "too_close_to_tell": 1}}, "RPBE against r²SCAN": {"on_each_member's_sign": {"agree": 6, "disagree": 0}, "on_each_pair's_order": {"agree": 15, "disagree": 0}, "mean_difference": 0.0567, "mean_absolute_difference_as_percent_of_the_mean_size": 0.0, "mean_absolute_difference_in_changes_between_members_as_percent_of_their_mean_size": 4.8}, "PBEsol against r²SCAN": {"on_each_member's_sign": {"agree": 6, "disagree": 0}, "on_each_pair's_order": {"agree": 14, "disagree": 0, "too_close_to_tell": 1}, "mean_difference": 0.0983, "mean_absolute_difference_as_percent_of_the_mean_size": 0.0, "mean_absolute_difference_in_changes_between_members_as_percent_of_their_mean_size": 9.1}}}, {"quantity": "shift from free SnCl4's Cl bonded to Sn, in eV", "methods_and_checks": ["Plane-wave PAW DFT in VASP 6.6.1, as the difference of total energies with and without a core hole, corrected on a surface for the hole's periodic images. Each functional takes the same structure, which r²SCAN+rVV10 in our DFT code relaxed, mostly from a learned potential's proposal. Each element's binding energies are tied to one measured line, so the functionals' agreement on their size shows little, and it's their changes between members that test them. The runs have a frozen core, and on our test molecules r²SCAN's 2p shifts of Al, Si, P and S were on average 6 to 7% larger than all-electron PySCF's, by up to 0.6 eV, and some metals' were off by as large a share or more. A small shift whose initial- and final-state parts nearly cancel can be off by a larger one. A member with unlike atoms of an element gives the sort that its note names. Unless the quantity names an element, that atom can be of another element from one member to the next, as the one that binds comes first. Outside metals each face has its own zero, its vacuum level, so a change of binding energy between faces includes that of their potentials, and spectra wouldn't show it as it stands. Members can differ in their site and coverage, and their own records have the known errors."], "members": [{"member": "bare Cu(111)", "note": "2p3/2 of Cl, bonded to 3 Cu of the surface; counted from free SnCl4's Cl bonded to Sn; its sort is unchecked against measurements", "r²SCAN": -3.13, "RPBE": -3.19, "PBEsol": -2.96}, {"member": "bare Co(0001)", "note": "2p3/2 of Cl, bonded to 3 Co of the surface; counted from free SnCl4's Cl bonded to Sn; its sort is unchecked against measurements", "r²SCAN": -2.6, "RPBE": -2.7, "PBEsol": -2.46}, {"member": "bare Ru(0001)", "note": "2p3/2 of Cl, bonded to 3 Ru of the surface; counted from free SnCl4's Cl bonded to Sn; its sort is unchecked against measurements", "r²SCAN": -2.43, "RPBE": -2.42, "PBEsol": -2.15}, {"member": "Ru(0001), with a quarter layer of O in hcp hollows (2×2)", "note": "2p3/2 of Cl, bonded to 3 Ru of the surface; counted from free SnCl4's Cl bonded to Sn; its sort is unchecked against measurements", "r²SCAN": -2.62, "RPBE": -2.6, "PBEsol": -2.36}, {"member": "bare Mo(110)", "note": "2p3/2 of Cl, bonded to 3 Mo of the surface; counted from free SnCl4's Cl bonded to Sn; its sort is unchecked against measurements", "r²SCAN": -2.31, "RPBE": -2.33, "PBEsol": -2.09}, {"member": "bare W(110)", "note": "2p3/2 of Cl, bonded to 3 W of the surface; counted from free SnCl4's Cl bonded to Sn; its sort is unchecked against measurements", "r²SCAN": -1.79, "RPBE": -1.87, "PBEsol": -1.71}, {"member": "Si(100)-(2×1), with one H on each dimer atom", "note": "2p3/2 of Cl, bonded to Si of the surface; counted from free SnCl4's Cl bonded to Sn; its sort is unchecked against measurements", "r²SCAN": -2.45, "HSE06": -2.51, "PBEsol": -2.5}], "agreement": {"margin": 0.1, "all methods": {"on_each_member's_sign": {"agree": 7, "disagree": 0}, "on_each_pair's_order": {"agree": 16, "disagree": 1, "too_close_to_tell": 4}}, "PBEsol against r²SCAN": {"on_each_member's_sign": {"agree": 7, "disagree": 0}, "on_each_pair's_order": {"agree": 16, "disagree": 1, "too_close_to_tell": 4}, "mean_difference": 0.157, "mean_absolute_difference_as_percent_of_the_mean_size": 6.9, "mean_absolute_difference_in_changes_between_members_as_percent_of_their_mean_size": 29.7}, "RPBE against r²SCAN": {"on_each_member's_sign": {"agree": 6, "disagree": 0}, "on_each_pair's_order": {"agree": 13, "disagree": 0, "too_close_to_tell": 2}, "mean_difference": -0.0383, "mean_absolute_difference_as_percent_of_the_mean_size": 1.9, "mean_absolute_difference_in_changes_between_members_as_percent_of_their_mean_size": 11.7}}}, {"quantity": "shift from the substrate's own line, of a surface atom that the species has changed, in eV", "methods_and_checks": ["Plane-wave PAW DFT in VASP 6.6.1, as the difference of total energies with and without a core hole, corrected on a surface for the hole's periodic images. Each functional takes the same structure, which r²SCAN+rVV10 in our DFT code relaxed, mostly from a learned potential's proposal. Each element's binding energies are tied to one measured line, so the functionals' agreement on their size shows little, and it's their changes between members that test them. The runs have a frozen core, and on our test molecules r²SCAN's 2p shifts of Al, Si, P and S were on average 6 to 7% larger than all-electron PySCF's, by up to 0.6 eV, and some metals' were off by as large a share or more. A small shift whose initial- and final-state parts nearly cancel can be off by a larger one. A member with unlike atoms of an element gives the sort that its note names. Unless the quantity names an element, that atom can be of another element from one member to the next, as the one that binds comes first. Outside metals each face has its own zero, its vacuum level, so a change of binding energy between faces includes that of their potentials, and spectra wouldn't show it as it stands. Members can differ in their site and coverage, and their own records have the known errors."], "members": [{"member": "bare Cu(111)", "note": "2p3/2 of surface Cu bonded to 9 Cu, and to Cl of the species; its sort is unchecked against measurements", "r²SCAN": -0.19, "RPBE": -0.2, "PBEsol": -0.19}, {"member": "bare Co(0001)", "note": "2p3/2 of surface Co bonded to 9 Co, and to Cl of the species; its own record has a doubt; its sort is unchecked against measurements", "r²SCAN": -0.14, "RPBE": -0.21, "PBEsol": -0.22}, {"member": "bare Ru(0001)", "note": "3d5/2 of surface Ru bonded to 9 Ru, and to Cl of the species; its sort is unchecked against measurements", "r²SCAN": -0.25, "RPBE": -0.24, "PBEsol": -0.21}, {"member": "Ru(0001), with a quarter layer of O in hcp hollows (2×2)", "note": "3d5/2 of surface Ru bonded to 9 Ru, and to Cl of the species; its sort is unchecked against measurements", "r²SCAN": -0.32, "RPBE": -0.29, "PBEsol": -0.26}, {"member": "bare Mo(110)", "note": "3d5/2 of surface Mo bonded to 10 Mo, and to Cl of the species; its sort is unchecked against measurements", "r²SCAN": -0.17, "RPBE": -0.18, "PBEsol": -0.17}, {"member": "bare W(110)", "note": "4f7/2 of surface W bonded to 10 W, and to Cl of the species; its sort is unchecked against measurements", "r²SCAN": -0.13, "RPBE": -0.13, "PBEsol": -0.13}, {"member": "Si(100)-(2×1), with one H on each dimer atom", "note": "2p3/2 of surface Si bonded to H and 2 Si, and to Cl of the species; its sort is unchecked against measurements", "r²SCAN": 1.11, "HSE06": 1.11, "PBEsol": 0.95}], "agreement": {"margin": 0.1, "all methods": {"on_each_member's_sign": {"agree": 7, "disagree": 0}, "on_each_pair's_order": {"agree": 7, "disagree": 0, "too_close_to_tell": 14}}, "PBEsol against r²SCAN": {"on_each_member's_sign": {"agree": 7, "disagree": 0}, "on_each_pair's_order": {"agree": 7, "disagree": 0, "too_close_to_tell": 14}, "mean_difference": -0.02, "mean_absolute_difference_as_percent_of_the_mean_size": 14.7, "mean_absolute_difference_in_changes_between_members_as_percent_of_their_mean_size": 19.7}, "RPBE against r²SCAN": {"on_each_member's_sign": {"agree": 6, "disagree": 0}, "on_each_pair's_order": {"agree": 3, "disagree": 0, "too_close_to_tell": 12}, "mean_difference": -0.00833, "mean_absolute_difference_as_percent_of_the_mean_size": 10.8, "mean_absolute_difference_in_changes_between_members_as_percent_of_their_mean_size": null}}}]}